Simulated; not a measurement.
{"material": "amorphous SiO₂/largely crystalline HfO₂ with an oxide layer of 75% Ti and 25% Yb", "family": "dipole layers between amorphous silica and largely crystalline hafnia", "design": {"dopant": "Ti", "codopant": "Yb", "share": 25}, "added_cations_1e14_per_cm2": {"Ti": 5.44, "Yb": 1.81}, "method": "Learned potentials made this structure. NEP89 quenched the two films, and PET-MAD relaxed them, and then, with every mass set to 25 u, melted the middle of the stack at 5000 K, held it at 3200 K for 4.5 ps, cooled it to 1400 K in 9 ps and then to 100 K, and relaxed it. r²SCAN in VASP at 420 eV (PAW, Γ point, dipole correction) then relaxed it for up to 12 steps, towards 0.12 eV/Å. Atoms tagged 0 stayed where the potentials put them, and those tagged 2 moved as one body. A threshold shift is the vacuum step of a blank, which is the same stack with a layer of HfO₂, less this stack's. The learned potential is poor for open 4f shells, so it melted Lu in place of Yb, and only the DFT relaxation tells the two apart. There Yb is trivalent, with its 4f electrons held in the core, so their levels are left out of the gap. Our DFT code has no PAW file of Eu, Gd or Yb with 4f in the core, so VASP calculated these cells. The undoped ones are our DFT code's.", "check_against_measurements": "This method missed its check: for six elements, differences between mean shifts were 0.32 V off, where 0.25 was allowed and predicting no change gives 0.44. That supports a large change's direction, and not its size. The other quantities are unchecked. Measured with Ti alone, in other stacks: about +0.25 V for 1 nm of its oxide (Maeng et al., Applied Physics Letters 96, 082905, 2010). No measured shift was compared for Yb.", "limits": "There is no silicon channel, gate metal or fixed charge, and the layer was put at the interface by hand. The potentials have no explicit long-range electrostatics. PET-MAD's energies favour large dipoles more than r²SCAN's do, so it probably exaggerates differences between layers. The slab's free faces can set its gap. The melt's height is fixed by an assumed volume for each oxide, which the added thickness mostly repeats.", "note": "This is one small glass. Its step scatters from glass to glass by 0.6 to 1.2 V, depending on the layer, so only the mean of many is a prediction. A state's shares are of its weight inside VASP's PAW spheres, and another division would give other shares.", "zero_of_the_shifts": "The blank only adds HfO₂ to HfO₂, which should shift nothing, yet its vacuum step lies 0.26 ± 0.05 V from that of the stack with no layer, for an unknown cause. So the zero of these shifts is unsure by about that much, and those from the blank were mostly more negative than the measured ones. This layer's mean shift is negative from the blank and positive from the stack with no layer, so the calculation doesn't show which way it moves a threshold.", "threshold_shift_of_all_cells_V": {"mean": -0.087, "standard_error": 0.07, "cells": 126, "mean_from_the_stack_with_no_layer": 0.182}, "r2SCAN": {"vacuum_step_hafnia_less_silica_eV": -2.054, "slab_gap_eV": 3.184, "highest_filled_state_shares": {"Si": 0.01, "O": 0.95, "Hf": 0.0, "Yb": 0.03, "Ti": 0.01}, "lowest_empty_state_shares": {"Si": 0.01, "O": 0.09, "Hf": 0.02, "Yb": 0.0, "Ti": 0.88}, "threshold_shift_V": 0.813, "largest_force_left_eV_per_angstrom": 0.167, "dopants": {"Ti": {"effective_coordination_number": 4.03, "oxygen_bond_angstrom": 1.846, "share_of_its_oxygens_on_Si": 0.43, "share_of_its_oxygens_on_Hf": 0.48}, "Yb": {"effective_coordination_number": 4.63, "oxygen_bond_angstrom": 2.173, "share_of_its_oxygens_on_Si": 0.45, "share_of_its_oxygens_on_Hf": 0.55}}, "Si_O_Si_bridges": 41, "oxygens_on_one_Si": 14, "O_O_bonds": 0}, "structure_from_the_learned_potentials": {"cell_angstrom": [10.5, 10.5, 29.0], "elements": "Si Si O O O O Si Si O Si Si Si O O Si O O O O O Si Si Si O Si Si O O Si Si O Si O O O O O Si Si O O O O O O O O O O O Si O Si O O O Si O O O Si O O O O O O O O Si Si O O O O O Hf Hf Hf O O O Hf O O O O O Hf O Hf O Hf O O O O Hf O O Hf O Hf Hf Hf O O Hf Hf O Hf O O O O O Hf O O O O O Hf Hf Hf O Hf O Hf O O O O O O Hf O O O O O Hf O Hf O Yb O O Yb O O Ti O O Ti O Ti O Ti O O Ti O Ti O O O", "tags": "11101110100010000010101010011111000100001110011001001010010111100110010111211111121212222121212112221222111211222212111221212112221111222222112111111111111111111111111", "positions_angstrom": [[1.452, 1.84, 14.796], [7.973, 1.148, 9.138], [1.973, 5.699, 9.57], [2.651, 1.291, 7.226], [5.05, 9.269, 16.035], [8.732, 1.567, 12.613], [6.522, 9.59, 15.333], [8.625, 1.405, 6.117], [7.593, 9.848, 16.516], [2.862, 2.906, 7.157], [1.826, 6.92, 8.51], [10.411, 3.842, 6.067], [0.432, 0.829, 15.551], [6.499, 3.457, 7.39], [7.624, 4.631, 7.434], [4.256, 3.054, 6.235], [7.015, 5.874, 6.61], [8.949, 10.359, 5.694], [3.849, 0.577, 17.881], [7.37, 8.236, 5.568], [9.515, 2.141, 11.303], [3.783, 0.12, 7.264], [3.254, 4.713, 9.842], [3.461, 9.398, 6.233], [1.211, 0.59, 11.999], [7.291, 8.768, 8.775], [8.755, 1.414, 7.76], [3.637, 6.584, 12.422], [8.911, 10.464, 12.87], [7.506, 3.868, 10.241], [8.985, 3.614, 10.931], [4.566, 7.01, 11.158], [2.096, 7.242, 5.364], [6.136, 8.044, 7.885], [7.091, 1.838, 5.631], [0.752, 3.268, 14.758], [9.135, 4.276, 6.98], [0.604, 6.722, 5.851], [6.324, 7.329, 6.421], [3.176, 3.6, 8.615], [0.622, 2.019, 11.47], [1.966, 1.064, 13.408], [7.084, 2.396, 9.636], [7.843, 4.937, 8.998], [9.776, 2.42, 5.485], [7.743, 7.963, 10.094], [1.653, 8.355, 9.288], [1.421, 3.504, 6.65], [3.222, 7.095, 7.686], [10.455, 10.123, 12.377], [3.409, 7.758, 6.208], [8.639, 8.682, 7.816], [7.51, 7.972, 11.699], [4.869, 7.239, 5.699], [3.962, 8.385, 10.598], [10.0, 7.893, 5.586], [8.78, 8.806, 6.167], [2.206, 10.374, 10.946], [7.026, 10.352, 9.023], [8.442, 7.083, 12.731], [3.204, 7.62, 13.599], [6.013, 7.36, 11.805], [3.373, 3.884, 11.218], [5.224, 0.85, 7.039], [3.758, 9.966, 8.725], [3.69, 9.117, 13.404], [4.493, 5.833, 10.021], [0.204, 5.249, 5.23], [0.657, 6.54, 7.468], [2.853, 9.3, 9.895], [5.748, 2.313, 6.518], [9.187, 1.0, 10.182], [5.913, 2.745, 16.453], [3.773, 6.967, 15.015], [7.928, 2.432, 23.764], [8.74, 2.269, 16.502], [7.515, 5.964, 17.617], [4.986, 4.23, 19.692], [4.921, 7.588, 19.607], [1.124, 3.884, 18.026], [3.73, 7.355, 17.761], [2.678, 5.936, 23.758], [10.306, 7.844, 19.662], [10.37, 2.435, 23.707], [1.364, 0.855, 18.219], [7.93, 5.93, 23.759], [2.672, 9.436, 23.762], [10.324, 7.687, 21.75], [9.075, 7.684, 23.337], [6.255, 9.334, 20.079], [6.488, 9.432, 22.237], [1.077, 9.493, 20.038], [9.076, 0.681, 23.339], [0.936, 2.395, 20.195], [7.601, 4.178, 21.948], [6.874, 8.013, 14.897], [9.031, 9.476, 20.043], [3.822, 0.683, 23.337], [5.074, 0.682, 21.752], [7.603, 0.679, 21.951], [2.738, 2.296, 17.729], [5.075, 7.681, 21.75], [3.822, 7.685, 23.334], [3.824, 4.184, 23.339], [10.297, 0.674, 19.599], [3.795, 9.324, 19.667], [8.761, 7.426, 18.437], [1.239, 5.937, 22.231], [7.676, 9.332, 18.524], [6.29, 7.719, 17.989], [6.488, 5.931, 22.236], [7.602, 7.683, 21.949], [5.074, 4.182, 21.754], [10.326, 0.683, 21.751], [0.712, 5.842, 19.915], [10.371, 5.936, 23.704], [2.184, 5.83, 18.189], [9.475, 10.397, 17.844], [3.791, 2.552, 19.446], [2.352, 7.687, 21.943], [2.353, 0.686, 21.946], [3.624, 5.801, 19.708], [6.487, 2.429, 22.237], [7.39, 2.549, 18.04], [1.236, 9.436, 22.232], [8.996, 2.288, 19.388], [5.006, 0.676, 19.581], [10.366, 9.436, 23.707], [1.239, 2.435, 22.234], [2.677, 2.436, 23.763], [2.872, 1.874, 15.654], [9.851, 7.996, 15.369], [8.989, 4.599, 18.145], [3.604, 4.289, 17.317], [5.113, 9.432, 23.705], [9.075, 4.18, 23.335], [5.119, 2.432, 23.711], [5.121, 5.936, 23.71], [7.924, 9.432, 23.77], [2.353, 4.185, 21.948], [6.208, 6.012, 20.143], [10.28, 3.921, 19.622], [10.325, 4.181, 21.749], [2.378, 9.564, 18.199], [4.725, 4.07, 14.15], [10.218, 4.316, 16.22], [6.454, 4.347, 18.306], [8.505, 5.72, 15.752], [4.177, 0.505, 14.093], [6.37, 4.154, 11.358], [1.593, 7.518, 13.866], [8.467, 7.195, 14.569], [1.26, 7.719, 18.286], [6.66, 0.702, 18.414], [4.987, 4.142, 15.924], [2.066, 9.114, 16.25], [4.889, 7.467, 16.312], [1.172, 5.97, 16.362], [1.142, 7.714, 15.598], [8.791, 10.223, 14.443], [5.875, 5.799, 16.281], [4.838, 3.537, 12.322], [6.218, 2.491, 20.102], [9.237, 0.527, 16.078], [4.706, 1.845, 12.542], [7.815, 9.513, 12.135], [6.217, 0.238, 14.313]]}, "structure_after_r2SCAN": {"cell_angstrom": [10.5, 10.5, 29.0], "elements": "Si Si O O O O Si Si O Si Si Si O O Si O O O O O Si Si Si O Si Si O O Si Si O Si O O O O O Si Si O O O O O O O O O O O Si O Si O O O Si O O O Si O O O O O O O O Si Si O O O O O Hf Hf Hf O O O Hf O O O O O Hf O Hf O Hf O O O O Hf O O Hf O Hf Hf Hf O O Hf Hf O Hf O O O O O Hf O O O O O Hf Hf Hf O Hf O Hf O O O O O O Hf O O O O O Hf O Hf O Yb O O Yb O O Ti O O Ti O Ti O Ti O O Ti O Ti O O O", "tags": "11101110100010000010101010011111000100001110011001001010010111100110010111211111121212222121212112221222111211222212111221212112221111222222112111111111111111111111111", "positions_angstrom": [[1.552, 1.611, 14.794], [7.976, 1.141, 9.133], [2.004, 5.707, 9.583], [2.651, 1.291, 7.226], [5.142, 8.907, 16.164], [8.783, 1.469, 12.638], [6.533, 9.269, 15.372], [8.625, 1.405, 6.117], [7.69, 9.508, 16.471], [2.862, 2.906, 7.157], [1.826, 6.92, 8.51], [10.411, 3.842, 6.067], [0.57, 0.565, 15.542], [6.499, 3.457, 7.39], [7.624, 4.631, 7.434], [4.256, 3.054, 6.235], [7.015, 5.874, 6.61], [8.949, 10.359, 5.694], [3.907, 0.216, 17.846], [7.37, 8.236, 5.568], [9.532, 2.084, 11.319], [3.783, 0.12, 7.264], [3.272, 4.695, 9.836], [3.461, 9.398, 6.233], [1.252, 0.519, 11.968], [7.291, 8.768, 8.775], [8.755, 1.414, 7.76], [3.678, 6.485, 12.356], [8.974, 10.355, 12.849], [7.534, 3.858, 10.238], [8.99, 3.562, 10.966], [4.609, 6.944, 11.108], [2.096, 7.242, 5.364], [6.136, 8.044, 7.885], [7.091, 1.838, 5.631], [0.82, 3.018, 14.717], [9.135, 4.276, 6.98], [0.604, 6.722, 5.851], [6.324, 7.329, 6.421], [3.176, 3.6, 8.615], [0.643, 1.948, 11.469], [2.058, 0.936, 13.362], [7.096, 2.397, 9.631], [7.843, 4.937, 8.998], [9.776, 2.42, 5.485], [7.746, 7.919, 10.065], [1.643, 8.353, 9.283], [1.421, 3.504, 6.65], [3.222, 7.095, 7.686], [10.509, 10.037, 12.336], [3.409, 7.758, 6.208], [8.639, 8.682, 7.816], [7.542, 7.887, 11.669], [4.869, 7.239, 5.699], [3.983, 8.31, 10.549], [10.0, 7.893, 5.586], [8.78, 8.806, 6.167], [2.271, 10.326, 10.94], [7.026, 10.352, 9.023], [8.463, 6.928, 12.653], [3.255, 7.464, 13.577], [6.033, 7.321, 11.79], [3.391, 3.834, 11.205], [5.224, 0.85, 7.039], [3.758, 9.966, 8.725], [3.72, 8.976, 13.443], [4.548, 5.767, 9.974], [0.204, 5.249, 5.23], [0.657, 6.54, 7.468], [2.882, 9.256, 9.874], [5.748, 2.313, 6.518], [9.181, 0.97, 10.184], [6.008, 2.327, 16.418], [3.874, 6.72, 14.92], [8.011, 2.031, 23.676], [8.849, 1.938, 16.512], [7.591, 5.577, 17.565], [5.044, 3.838, 19.594], [5.015, 7.183, 19.533], [1.205, 3.518, 17.957], [3.826, 6.924, 17.701], [2.761, 5.535, 23.67], [10.385, 7.458, 19.593], [10.452, 2.033, 23.619], [1.441, 0.462, 18.178], [8.013, 5.529, 23.672], [2.754, 9.034, 23.674], [10.406, 7.286, 21.663], [9.157, 7.282, 23.249], [6.351, 8.928, 20.008], [6.57, 9.03, 22.149], [1.162, 9.111, 19.979], [9.158, 0.28, 23.251], [1.031, 2.008, 20.116], [7.683, 3.777, 21.86], [6.889, 7.693, 14.885], [9.118, 9.08, 19.978], [3.904, 0.282, 23.249], [5.156, 0.28, 21.665], [7.686, 0.278, 21.863], [2.794, 1.916, 17.743], [5.157, 7.28, 21.662], [3.904, 7.283, 23.246], [3.907, 3.782, 23.251], [10.376, 0.284, 19.535], [3.902, 8.914, 19.584], [8.861, 7.04, 18.359], [1.321, 5.535, 22.143], [7.773, 8.932, 18.457], [6.397, 7.306, 17.936], [6.571, 5.529, 22.148], [7.684, 7.282, 21.861], [5.156, 3.781, 21.666], [10.408, 0.282, 21.664], [0.802, 5.446, 19.856], [10.453, 5.534, 23.616], [2.271, 5.463, 18.15], [9.578, 9.988, 17.804], [3.881, 2.142, 19.436], [2.434, 7.286, 21.855], [2.436, 0.285, 21.858], [3.708, 5.422, 19.673], [6.57, 2.028, 22.149], [7.465, 2.154, 18.027], [1.318, 9.035, 22.144], [9.097, 1.903, 19.325], [5.09, 0.271, 19.508], [10.448, 9.035, 23.619], [1.321, 2.034, 22.146], [2.759, 2.034, 23.675], [2.974, 1.659, 15.649], [9.841, 7.708, 15.286], [9.078, 4.255, 18.12], [3.739, 3.892, 17.392], [5.195, 9.03, 23.617], [9.158, 3.779, 23.247], [5.201, 2.03, 23.623], [5.203, 5.534, 23.622], [8.006, 9.031, 23.682], [2.435, 3.784, 21.86], [6.299, 5.611, 20.062], [10.371, 3.532, 19.55], [10.407, 3.78, 21.661], [2.46, 9.185, 18.161], [4.768, 3.658, 14.118], [10.268, 4.001, 16.188], [6.549, 3.948, 18.249], [8.563, 5.384, 15.705], [4.297, 0.423, 13.865], [6.399, 4.144, 11.367], [1.646, 7.296, 13.826], [8.476, 6.865, 14.495], [1.384, 7.333, 18.29], [6.746, 0.302, 18.374], [5.053, 3.715, 15.908], [2.081, 8.743, 16.246], [4.996, 7.084, 16.254], [1.237, 5.646, 16.328], [1.142, 7.388, 15.548], [8.884, 10.053, 14.409], [5.939, 5.378, 16.233], [4.879, 3.388, 12.226], [6.31, 2.105, 20.018], [9.362, 0.21, 16.06], [4.864, 1.66, 12.254], [7.872, 9.415, 12.123], [6.229, -0.092, 14.342]]}, "run_times": ["melt and quench of 2 cells with the learned potential PET-MAD, 64 runs (167 atoms): 2,597 to 5,814 s each on 4 vCPUs (AMD EPYC, Intel Xeon).", "r²SCAN relaxation in VASP, 128 runs (167 atoms): 1,083 to 16,173 s each on 16 vCPUs (AMD EPYC, Intel Xeon).", "HSE06 single point in VASP, 4 runs (167 atoms): 1,856 to 2,210 s each on 16 vCPUs (AMD EPYC, Intel Xeon)."]}